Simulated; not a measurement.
{"formula": "Ba2YbSbO6", "space_group": "Fm-3m", "property": "band gap", "method": {"name": "HSE06, without phonons or spin–orbit coupling", "program": "dft", "known_error": "We have no test on such magnets, and in our tests on 44 magnetic insulators of 3d metals HSE06 missed the measured gap by 0.7 eV on average."}, "notes": ["The least direct gap is taken within one spin.", "HSE06's band edges were sought on its k-mesh, at points where the ground state's bands lie at or near their edges, and where its own levels pointed to a narrower gap. So a place that symmetry doesn't fix is usually taken from those bands, and is only rough.", "Spin–orbit coupling, which is left out, splits a partly filled f shell, and may change this gap markedly.", "Coordinates of k are in the reciprocal axes of the conventional cell.", "The remaining notes are on the crystal's structure and ground state.", "r²SCAN binds trivalent Yb too weakly, by about 0.6 eV for each Yb atom beyond its usual error, and divalent YbCl₂ by 0.4, in our tests against measurement. It also puts Yb's filled 4f levels too high, which narrows the gap of a compound of divalent Yb or closes it.", "r²SCAN can choose the wrong magnetic order, or give one to a crystal that really has none."], "caution": "The crystal's structure or ground state is in some doubt; see the notes after the results.", "values": {"band_gap_eV": 4.74, "gap_type": "indirect", "valence_top_at": "Γ", "conduction_bottom_at": "L", "least_direct_gap_eV": 4.87, "least_direct_gap_at": "near k = (0.22, 0.13, 0.13)", "band_gap_with_spin_orbit_eV": null}, "structure": {"cell": {"a": 8.38}, "sites": [["Ba", "8c", 0.25, 0.25, 0.25], ["Yb", "4a", 0, 0, 0], ["Sb", "4b", 0.5, 0.5, 0.5], ["O", "24e", 0.2622, 0, 0]], "relaxed_in": "r²SCAN", "starting_structure": "a measured one from the Crystallography Open Database"}, "ground_state": {"method": "r²SCAN", "program": "dft", "energy_above_hull_meV_per_atom": 0, "band_gap_eV": 0.78, "band_gap_with_spin_orbit_eV": 0.63, "magnetic_order": "ferromagnetic", "kind_of_order_is_decided_in_this_method": false}, "notes_on_the_results": {"notes": ["Both edges belong to the minority spin.", "HSE06 was started in more than one way, since it can stay in whichever state of an open shell it begins with.", "The run that is given began from a filling of the orbitals that a search in PBEsol+U had found, with a U on the d or f orbitals in its semilocal first stage alone.", "It ends 169 meV per atom below the state that HSE06 reaches from r²SCAN's moments alone, on the same structure.", "HSE06 with spin–orbit coupling isn't set up here for magnets. The change that the coupling makes in r²SCAN would leave a gap of 4.59 eV, but what it does to this partly filled shell there needn't hold in HSE06.", "The remaining notes are on the crystal's structure and ground state.", "The magnetic order is undecided, since the lowest states are too close to rank with confidence."]}, "run_times": {"this_property": ["HSE06 single point, 2 runs (10 atoms, 4×4×4 k-mesh, spin-polarised): 86 s to 1.7 min each on 16 vCPUs.", "PBEsol+U single point (10 atoms, 16 k-points, spin-polarised): 18 s on 4 vCPUs (Intel Xeon).", "PBEsol+U single point, 5 runs (10 atoms, 16 k-points, spin-polarised): 4 to 11 s each on 16 vCPUs (Intel Xeon), summing to 38 s.", "PBEsol+U search for the lowest filling of the orbitals (10 atoms, 16 k-points, spin-polarised, light settings): 44 s on 4 vCPUs (Intel Xeon).", "HSE06 single point with band energies (10 atoms, 4×4×4 k-mesh, bands at 1 k-point, spin-polarised): 38 s on 16 vCPUs (Intel Xeon).", "Together these used 75 vCPU-minutes."]}}